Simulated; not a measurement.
{"formula": "C38H34Br2P2Pd", "space_group": "P-1", "property": "orbital make-up of the electronic states", "method": {"name": "r²SCAN+rVV10, with Löwdin's projections of the states", "program": "our DFT code", "known_error": "In our tests on 61 crystals, our DFT code and VASP agreed within 0.05 eV on a centre and 1 point on a share nine times in ten, but another choice of orbitals often changes a share by 10 to 60% of itself, and typically moves a centre by 0.1 eV, or by 0.3 for an early metal's d and 0.7 for a metal's p."}, "notes": ["Our DFT code projects the states on free atoms' orbitals, made orthogonal by Löwdin's method, and our own script averages over energy, so counts and shares are approximate.", "A shell's centre is the mean energy of the middle 80% of its filled states, over all its element's atoms, and its marks are the means around their 10% and 90% points. Its count includes its share of the bonds, so a formally empty shell has one too.", "Energies are from the valence-band top, and states are counted down to −12 eV, or −17 for C 2p, P 3p and Br 4p. A shell may have gaps between its marks, so its centre is a mean and needn't be a level. Weight in a distant band can pull a mark far out, and the centre too.", "The shares of the highest filled and the lowest empty state are means over any states that are degenerate with them. Those within 0.3 eV can differ, since a flatter band nearby can outweigh that state.", "The rest of the states lies in shells that aren't named, such as most elements' outer s, or in no orbital, as between the atoms. Most metals' empty p shells aren't projected on, so their neighbours' counts and shares take in part of that weight.", "These states are calculated without spin–orbit coupling, which would split Br 4p.", "The remaining notes are on the crystal's structure and ground state.", "In a crystal of molecules, the gap in r²SCAN+rVV10 was typically 35 to 45% narrower than by G₀W₀ in our tests."], "values": {"filled_shells": {"Pd 4d": {"electrons_per_atom": 9.1, "centre_eV": -1.8, "lower_mark_eV": -4.0, "upper_mark_eV": -0.2}, "C 2p": {"electrons_per_atom": 3.1, "centre_eV": null, "lower_mark_eV": null, "upper_mark_eV": -1.2}, "P 3p": {"electrons_per_atom": 2.8, "centre_eV": null, "lower_mark_eV": null, "upper_mark_eV": -1.3}, "H 1s": {"electrons_per_atom": 0.7, "centre_eV": -5.6, "lower_mark_eV": -9.8, "upper_mark_eV": -3.0}, "Br 4p": {"electrons_per_atom": 5.5, "centre_eV": -1.36, "lower_mark_eV": -3.5, "upper_mark_eV": -0.1}}, "shares_within_0.3_eV_of_the_valence_band_top_percent": {"Br 4p": 51, "Pd 4d": 21, "C 2p": 18, "P 3p": 6, "H 1s": 1, "the rest": 3}, "shares_within_0.3_eV_of_the_conduction_band_bottom_percent": {"Pd 4d": 29, "Br 4p": 26, "P 3p": 16, "C 2p": 16, "H 1s": 1, "the rest": 11}, "shares_of_the_highest_filled_state_percent": {"Br 4p": 56, "Pd 4d": 36, "C 2p": 6, "the rest": 1}, "shares_of_the_lowest_empty_state_percent": {"Pd 4d": 29, "Br 4p": 26, "C 2p": 17, "P 3p": 15, "H 1s": 1, "the rest": 12}}, "structure": {"cell": {"a": 9.877, "b": 9.891, "c": 10.226, "alpha": 70.89, "beta": 68.36, "gamma": 60.48}, "sites": [["Pd", "1a", 0, 0, 0], ["C", "2i", -0.0048, 0.3095, 0.417], ["C", "2i", 0.0109, 0.1096, 0.6324], ["C", "2i", 0.055, 0.8035, 0.4834], ["C", "2i", 0.078, 0.597, 0.7074], ["C", "2i", 0.1146, 0.3315, 0.4374], ["C", "2i", 0.1317, 0.1315, 0.651], ["C", "2i", 0.1829, 0.2433, 0.5527], ["C", "2i", 0.3041, 0.1866, 0.8913], ["C", "2i", 0.356, 0.0704, 0.8124], ["C", "2i", 0.3535, 0.8198, 0.7392], ["C", "2i", 0.3745, 0.8006, 0.603], ["C", "2i", 0.3718, 0.9577, 0.2438], ["C", "2i", 0.413, 0.2315, 0.9004], ["C", "2i", 0.4247, 0.4653, 0.354], ["C", "2i", 0.4243, 0.8417, 0.1657], ["C", "2i", 0.4457, 0.6946, 0.8284], ["C", "2i", 0.4443, 0.4468, 0.2179], ["C", "2i", 0.485, 0.6586, 0.5564], ["C", "2i", 0.4806, 1.0003, 0.2563], ["P", "2i", 0.2163, 0.0059, 0.8013], ["H", "2i", 0.0459, 0.4978, 0.7612], ["H", "2i", 0.0306, 0.9766, 0.2906], ["H", "2i", 0.0381, 0.6704, 0.7863], ["H", "2i", 0.1479, 0.8222, 0.4972], ["H", "2i", 0.1538, 0.4199, 0.3627], ["H", "2i", 0.2091, 0.5516, 0.6737], ["H", "2i", 0.1784, 0.2419, 0.9459], ["H", "2i", 0.2756, 0.2627, 0.5659], ["H", "2i", 0.2452, 1.0173, 0.2953], ["H", "2i", 0.3076, 0.898, 0.5314], ["H", "2i", 0.3364, 0.5755, 0.3902], ["H", "2i", 0.3696, 0.3232, 0.9608], ["H", "2i", 0.3384, 0.8096, 0.156], ["H", "2i", 0.3706, 0.5418, 0.1493], ["H", "2i", 0.4326, 0.7094, 0.9334], ["H", "2i", 0.4365, 0.0901, 0.3186], ["H", "2i", 0.5024, 0.6472, 0.4488], ["Br", "2i", 0.1056, 0.7117, 0.045]], "relaxed_in": "r²SCAN+rVV10", "starting_structure": "a measured one from the Crystallography Open Database"}, "ground_state": {"method": "r²SCAN+rVV10", "program": "our DFT code", "energy_above_hull_meV_per_atom": 151, "magnetic_order": "none"}, "notes_on_the_results": {"notes": ["Part of C 2p lies far down, among the s bands, which pull its lower mark down to −11.1 eV, and can pull its centre too, which comes out at −5.00 eV, so neither is given as a value.", "Part of P 3p lies far down, among the s bands, which pull its lower mark down to −10.2 eV, and can pull its centre too, which comes out at −4.49 eV, so neither is given as a value."]}, "run_times": {"this_property": ["Our DFT code, r²SCAN+rVV10 single point with density of states (77 atoms, 3×3×3 k-mesh, 294-point k-mesh for the density of states): 6.9 min on 16 vCPUs (Intel Xeon)."]}}